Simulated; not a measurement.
{"film": "amorphous In–Zn oxide (In:Zn = 1:2)", "defect": "one added H", "series": "Added H atoms in amorphous In–Zn oxide (In:Zn = 1:2), from site to site", "method": "Plane-wave PAW DFT in our DFT code, at the one k-point (¼, ¼, ¼) and at the film's own fixed lattice. r²SCAN found the structures, with the middle of a smooth cutoff at 330 eV in the searches and then at 540 eV. HSE06, DD-PBE0 and HISS are single points at those structures, at 510 eV. DD-PBE0 has 1/ε∞ = 0.249 of exact exchange, by the film's calculated ε∞, and HISS is a double range-separated hybrid. An even number of electrons was relaxed without spin, and then tested for a lower magnetic state in r²SCAN, but in the hybrids only at saddles with a narrow gap. \"HSE06, relaxed\" is no single point, but has each structure converged again in HSE06. At each charge DFT relaxed starting structures about the site, and for a full shell that stayed there a learned potential proposed more. The lowest form at the site was taken, which needn't be the lowest in the cell. Where hops were searched, it then settled, step by step, into any lower minimum that it reaches with its electrons kept, either over less than 0.2 eV or, if that minimum is no hop away, by a way no higher than its lowest hop. Values are for the settled form unless they say otherwise. H was searched throughout one sphere, of radius 3.5 Å about an O, so its forms lie at different places. At +1 it's a hydroxyl. At −1 it was searched as H⁻ on metal, and separately as a hydroxyl beside two electrons that metals trap within 4.2 Å of the H, and a level takes the lower of those in each method unless it says otherwise. That second search mostly began by drawing two metals together as the O between them made way. It had no learned potential, hops or settling, so how fast its form arises is unknown, and charge 0 wasn't started from it. A hop moves an O or H by over 1.5 Å to another site, or changes what an H is bonded to. It keeps any trapped electrons at every minimum and saddle on its way, and in r²SCAN has a barrier back of at least 0.15 eV. Its barrier is r²SCAN's highest saddle over the start, with no zero-point energy or correction for images. Where it has several, those within 0.1 eV of that one were tested too, and some lower ones, as where its prefactor is large. Its rate adds the waiting time over any of them that lengthens the wait by a quarter or more in some method. An untested one may still be the slowest. A rate is along that one way, and counts no time in any minimum but the start. A hop's end may fall further. A single hop may be undone, so these aren't the activation energies of diffusion. Climbing-image nudged elastic bands (NEBs) ran towards the likeliest neighbouring minima. A saddle was sought at each hump, and any that converged was relaxed down both sides, until saddles, or NEBs with no hump, joined the two ends, or a few rounds had run. The lowest hops found are given, with each sort of end in turn. Rates are from harmonic transition-state theory with quantum modes and no thermal expansion, times Skodje and Truhlar's tunnelling factor for a parabolic barrier. A prefactor is one saddle's rate divided by exp(−barrier/kT), so it includes the zero-point energy, which the barrier leaves out. Every method's rate has r²SCAN's prefactor, in which any other mode within 15 cm⁻¹ of zero counts as 15. The modes are the whole cell's, at the lower cutoff. Structures and charges are r²SCAN's. In, Ga and Zn count as bonded to O within 2.65, 2.35 and 2.5 Å, and to H within 2.45, 2.2 and 2.25. A bond to O is broken or made if it passes that by 0.15 Å on both sides. Coordinates are in Å from the O, the vacant site, the H or the middle of two H.", "film's_making": "The film is modelled by 7 cubic, periodic and stoichiometric cells of 156 atoms, with no surface and no hydrogen of their own. A learned potential cooled each from a melt, at 10 K/ps from 1,900 to 700 K, at no pressure. 1 more of this film's cells was dropped for beginning to crystallise. r²SCAN relaxed the cells to zero pressure, though a cube keeps a shear stress of about 1 GPa, and aged them: it put a vacancy (neutral, and +2) or a proton at each O, or a hydride beside each metal atom, relaxed, undid that and relaxed again, and kept any form that was over 0.04 eV lower with no O–O or metal–metal bond. A wider search can still find lower ones. A sputtered or ALD film isn't made so, and its structure may differ.", "known_errors": "At 34 sites r²SCAN's search was repeated with twice the effort and another seed. Of their 50 lowest barriers, 37 stayed within 0.05 eV. The rest moved by a median of 24%, and three several-fold, mostly as the defect began in another form. At the full cutoff and with opposite finite differences, 12 hops' r²SCAN prefactors moved by 0.08 of a decade (root mean square; 20%), but the harmonic approximation itself wasn't tested. Converged again in cells eight times as large, in r²SCAN at the lower cutoff, 61 barriers moved by 0.10 eV (root mean square; 12% of their mean), and most where the defect rearranges the film widely. Nine more had saddles whose filled level lay over r²SCAN's conduction edge or within 0.3 eV of it, and at least four of those ionised. Even with their electrons kept at the defect, the nine fell by 25% on average (17% in HSE06 at those structures), and two by over 75%. At the same structures, 31 r²SCAN barriers differed in VASP by 0.05 eV (root mean square; 6%). Against the RPA at the same structures, 36 barriers of defects with H were on average 12% lower in r²SCAN, and 7 to 8% in HSE06 and DD-PBE0, while HISS's scattered by 12%. For 24 of bare vacancies, the root mean square difference was 5% in HSE06 and DD-PBE0, 10% in r²SCAN and 14% in HISS. ", "lab_check": "We found no measurement of single hops in a film, or of H⁻'s, so only H⁺'s long-range diffusion was tested. For H⁺ in crystalline In₂O₃, HSE06's diffusivity at 450 °C was 6 times the measured one, within our bar of 30 times, but its activation energy was 44% (0.21 eV) too high, which misses our bar of 25%. In amorphous InGaZnO₄, HSE06's diffusivity (a geometric mean of eight cells) was off from four measured ones by a factor of 12 (from the logarithms' root mean square), within the bar of 30, being about 12 times too low at 100 °C and 19 times too high at 400. Its activation energy was 54% (0.44 eV) over the slope through those four, which misses the bar of 25%, and the other methods' were 46 to 68% over. The search was widened after the first comparison, in which HSE06 had a factor of 14 and 61%. The four are from one study, by way of a later paper's figure, of films rich in H whose ratio we took to be 1:1:1, and don't lie on one line: deuterium's slope up to 200 °C is 0.89 eV, and H's from 300 °C is 1.29. In crystalline ZnO, where we set no bar as measured slopes disagree, HSE06's diffusivity at 300 °C was about 85 times two measured ones, which traps may lower. Models of films' anneals and transistors' drift that were built on like calculations have missed their tests against measurements.", "cell": {"atoms": "In24 Zn48 O84", "side_Å": 12.61, "film's_density_g/cm³": 6.17}, "site": "cell 6, site 130, an O that was chosen at random, apart from its cell's others", "charges": [{"charge": "+1", "start": {"hydrogen_is": "a hydroxyl", "hydrogen": [{"nearest_O_Å": 1.028, "next_O_Å": 1.52, "between_those_O_Å": 2.53, "nearest_O's_metals": "Zn at 1.95 Å (4 O), Zn at 1.97 Å (4 O), Zn at 2.03 Å (4 O)", "Bader_charge_e": 0.63}]}, "search": "30 relaxations at neighbouring places, 48 NEBs and 55 saddles", "hops": [{"hop": "the proton moves to another O", "saddles_on_the_way": 2, "at_the_highest": "a rearrangement on the way", "H_moves_Å": [0.83], "film's_change": {"furthest_move": "Zn by 2.11 Å", "move_over_0.5_Å": "2 Zn and 1 O", "bonds_broken": "3 Zn–O", "bonds_made": "3 Zn–O"}, "saddle": {"its_unstable_mode_moves_most": "Zn", "hydrogen": [{"nearest_O_Å": 0.996, "next_O_Å": 1.66, "between_those_O_Å": 2.62, "nearest_O's_metals": "Zn at 1.94 Å (4 O), Zn at 1.97 Å (4 O)", "Bader_charge_e": 0.62}], "atoms_within_3.5_Å_of_the_moving_H_xyz": "H 0.00 0.00 0.00; O -0.46 0.42 -0.78; O 0.91 -1.03 0.92; Zn -0.44 -1.25 -1.76; Zn -2.23 1.11 -0.29; Zn 2.07 0.35 1.39; O -1.59 -2.46 -0.67; O 2.91 0.88 -0.35; Zn 1.46 -2.73 0.18; Zn 1.93 2.45 -0.63; Zn 0.45 -1.76 2.64; O -3.17 -0.27 0.86; O 1.23 1.60 2.76; O 0.78 -2.83 -1.85", "imaginary_wavenumber_cm⁻¹": 36}, "end": {"hydrogen_is": "a hydroxyl", "hydrogen": [{"nearest_O_Å": 1.0, "next_O_Å": 1.66, "between_those_O_Å": 2.63, "nearest_O's_metals": "Zn at 1.94 Å (4 O), Zn at 2.03 Å (4 O), Zn at 2.11 Å (5 O)", "Bader_charge_e": 0.63}]}, "end_over_the_start_eV": {"r²SCAN": 0.57, "HSE06": 0.64, "DD-PBE0": 0.64, "HISS": 0.81, "HSE06, relaxed": 0.65}, "barrier_eV": {"r²SCAN": 0.81, "HSE06": 0.89, "DD-PBE0": 0.89, "HISS": 1.03, "HSE06, relaxed": 0.89}, "barrier's_range_across_methods": {"eV": 0.23, "percent_of_their_mean": 25}, "repeats": [{"method": "Exact exchange with RPA correlation in our DFT code, on r²SCAN's orbitals, with a screening cutoff of 200 eV and at the same k-point and structures. The program warns of so coarse a mesh, but in one InGaZnO₄ cell a 2×2×2 one moved a level and two barriers by under 0.01 eV (about 1% of a barrier).", "barrier_eV": 0.89}], "zero-point_change_eV": -0.01, "rates": {"100 °C": {"prefactor_THz": 7.7, "log10_of_the_rate_per_second": {"r²SCAN": 2.0, "HSE06": 0.8, "DD-PBE0": 0.8, "HISS": -1.1, "HSE06, relaxed": 0.8}, "range_in_decades": 3.1, "H's_rate_over_D's": 0.8}, "250 °C": {"prefactor_THz": 8.5, "log10_of_the_rate_per_second": {"r²SCAN": 5.2, "HSE06": 4.3, "DD-PBE0": 4.3, "HISS": 3.0, "HSE06, relaxed": 4.3}, "range_in_decades": 2.2, "H's_rate_over_D's": 0.9}, "400 °C": {"prefactor_THz": 9.3, "log10_of_the_rate_per_second": {"r²SCAN": 6.9, "HSE06": 6.3, "DD-PBE0": 6.3, "HISS": 5.2, "HSE06, relaxed": 6.3}, "range_in_decades": 1.7, "H's_rate_over_D's": 0.9}}}, {"hop": "the proton moves to another O", "saddles_on_the_way": 2, "at_the_highest": "H turns on its O", "H_moves_Å": [3.54], "film's_change": {"furthest_move": "O by 0.85 Å", "move_over_0.5_Å": "2 O", "bonds_made": "1 Zn–O"}, "saddle": {"its_unstable_mode_moves_most": "H", "hydrogen": [{"nearest_O_Å": 0.981, "next_O_Å": 1.92, "between_those_O_Å": 2.68, "nearest_O's_metals": "Zn at 2.03 Å (4 O), Zn at 2.04 Å (4 O), Zn at 2.05 Å (4 O)", "Bader_charge_e": 0.6}], "atoms_within_3.5_Å_of_the_moving_H_xyz": "H 0.00 0.00 0.00; O -0.68 -0.27 0.66; O 0.69 1.71 -0.52; Zn -0.15 1.59 1.26; Zn -0.70 -2.20 -0.02; Zn -1.11 2.33 -1.23; O 1.05 -2.68 -0.66; Zn -1.44 -0.89 2.45; Zn 2.44 -1.31 -1.17; Zn -2.50 -0.37 -1.75; O -2.62 1.31 -0.90; O 1.38 -0.54 -2.69; O -1.30 -1.99 -1.98; O 1.74 1.57 2.03; In 2.85 1.65 0.27; In 1.46 1.70 -2.60; O -1.19 -2.75 1.78", "imaginary_wavenumber_cm⁻¹": 97}, "end": {"hydrogen_is": "a hydroxyl", "hydrogen": [{"nearest_O_Å": 1.009, "next_O_Å": 1.7, "between_those_O_Å": 2.67, "nearest_O's_metals": "Zn at 2.03 Å (4 O), Zn at 2.04 Å (4 O), Zn at 2.23 Å (5 O)", "Bader_charge_e": 0.61}]}, "end_over_the_start_eV": {"r²SCAN": 0.73, "HSE06": 0.78, "DD-PBE0": 0.78, "HISS": 0.83, "HSE06, relaxed": 0.77}, "barrier_eV": {"r²SCAN": 0.93, "HSE06": 0.98, "DD-PBE0": 0.98, "HISS": 0.99, "HSE06, relaxed": 0.98}, "barrier's_range_across_methods": {"eV": 0.06, "percent_of_their_mean": 6}, "zero-point_change_eV": -0.04, "rates": {"100 °C": {"prefactor_THz": 65.0, "log10_of_the_rate_per_second": {"r²SCAN": 1.3, "HSE06": 0.6, "DD-PBE0": 0.6, "HISS": 0.4, "HSE06, relaxed": 0.6}, "range_in_decades": 0.8, "H's_rate_over_D's": 1.0}, "250 °C": {"prefactor_THz": 70.0, "log10_of_the_rate_per_second": {"r²SCAN": 4.9, "HSE06": 4.4, "DD-PBE0": 4.4, "HISS": 4.3, "HSE06, relaxed": 4.4}, "range_in_decades": 0.6, "H's_rate_over_D's": 1.0}, "400 °C": {"prefactor_THz": 76.0, "log10_of_the_rate_per_second": {"r²SCAN": 6.9, "HSE06": 6.5, "DD-PBE0": 6.6, "HISS": 6.5, "HSE06, relaxed": 6.5}, "range_in_decades": 0.5, "H's_rate_over_D's": 1.0}}}, {"hop": "the proton moves to another O", "saddles_on_the_way": 2, "H_moves_Å": [3.35], "film's_change": {"furthest_move": "Zn by 1.25 Å", "move_over_0.5_Å": "1 Zn, 1 In and 1 O", "bonds_broken": "1 In–O and 1 Zn–O", "bonds_made": "1 In–O and 2 Zn–O"}, "saddle": {"its_unstable_mode_moves_most": "H", "hydrogen": [{"nearest_O_Å": 1.246, "next_O_Å": 1.25, "between_those_O_Å": 2.49, "nearest_O's_metals": "Zn at 1.93 Å (4 O), Zn at 1.96 Å (4 O), Zn at 2.25 Å (5 O)", "Bader_charge_e": 0.61}], "atoms_within_3.5_Å_of_the_moving_H_xyz": "H 0.00 0.00 0.00; O -0.83 0.83 0.43; O 0.67 -0.86 -0.61; Zn -2.14 -0.89 -0.21; Zn 2.17 0.29 -1.35; O -1.62 -1.39 1.69; Zn 0.15 -0.80 -2.60; Zn -0.32 2.63 0.90; Zn -1.66 0.58 2.19; O -1.76 -0.59 -2.29; Zn 1.50 -2.63 -0.05; Zn 0.23 -1.54 2.62; O 1.65 -0.21 2.70; O 1.09 0.96 -2.90; O 0.50 3.34 -0.76; O 3.26 1.18 0.00; Zn 3.16 -0.06 1.48", "imaginary_wavenumber_cm⁻¹": 1154}, "end": {"hydrogen_is": "a hydroxyl", "hydrogen": [{"nearest_O_Å": 0.98, "next_O_Å": 2.09, "between_those_O_Å": 3.03, "nearest_O's_metals": "Zn at 2.05 Å (4 O), Zn at 2.09 Å (4 O), Zn at 2.10 Å (4 O)", "Bader_charge_e": 0.59}]}, "end_over_the_start_eV": {"r²SCAN": 0.75, "HSE06": 0.83, "DD-PBE0": 0.83, "HISS": 0.94, "HSE06, relaxed": 0.81}, "barrier_eV": {"r²SCAN": 1.05, "HSE06": 1.15, "DD-PBE0": 1.16, "HISS": 1.36, "HSE06, relaxed": 1.13}, "barrier's_range_across_methods": {"eV": 0.31, "percent_of_their_mean": 27}, "zero-point_change_eV": -0.18, "other_saddles_that_slow_it": [{"over_r²SCAN's_highest_eV": {"r²SCAN": -0.12, "HSE06": -0.17, "DD-PBE0": -0.18, "HISS": -0.37}, "imaginary_wavenumber_cm⁻¹": 97, "zero-point_change_eV": -0.04, "prefactor_THz": {"100 °C": 65.0, "250 °C": 70.0, "400 °C": 76.0}}], "rates": {"100 °C": {"prefactor_THz": 110000.0, "log10_of_the_rate_per_second": {"r²SCAN": 1.3, "HSE06": 0.5, "DD-PBE0": 0.5, "HISS": -1.3, "HSE06, relaxed": 0.7}, "range_in_decades": 2.6, "H's_rate_over_D's": 1.0}, "250 °C": {"prefactor_THz": 26000.0, "log10_of_the_rate_per_second": {"r²SCAN": 4.9, "HSE06": 4.4, "DD-PBE0": 4.4, "HISS": 3.3, "HSE06, relaxed": 4.5}, "range_in_decades": 1.6, "H's_rate_over_D's": 1.0}, "400 °C": {"prefactor_THz": 14000.0, "log10_of_the_rate_per_second": {"r²SCAN": 6.9, "HSE06": 6.5, "DD-PBE0": 6.5, "HISS": 5.8, "HSE06, relaxed": 6.6}, "range_in_decades": 1.1, "H's_rate_over_D's": 1.0}}, "notes": ["Its prefactor is unusually large, as the modes are much softer at the saddle. The harmonic rate may be too high.", "Its rates, and H's over D's (in r²SCAN), count the other saddle given too, while the barrier and the prefactor beside them are those of r²SCAN's highest alone. A height over it is from single points at both saddles, as the search left them, with spin tested only at a narrow gap. Relaxed HSE06 takes HSE06's."]}], "notes": ["It also shifts to and from a neighbouring place, over less than 0.2 eV and with too low a barrier back to count as a hop."]}, {"charge": "−1", "start": {"hydrogen_is": "H on metal", "hydrogen": [{"nearest_O_Å": 2.731, "its_metals": "Zn at 1.60 Å (3 O), Zn at 1.69 Å (4 O)", "Bader_charge_e": -0.38}]}, "search": "22 relaxations at neighbouring places, 17 NEBs and 18 saddles", "ionising": "It can give electrons to the conduction band, as it becomes a hydroxyl. In r²SCAN the lowest such way found has its top 1.38 eV over the start. That is only an upper bound, and has no rate, since the band lies well over its true edge at this k-point.", "hops": [{"hop": "H moves among the metals", "saddles_on_the_way": 1, "at_the_highest": "a rearrangement on the way", "H_moves_Å": [2.7], "film's_change": {"furthest_move": "O by 1.28 Å", "move_over_0.5_Å": "3 O and 1 Zn", "bonds_broken": "1 In–O and 4 Zn–O", "bonds_made": "1 In–O and 2 Zn–O"}, "saddle": {"its_unstable_mode_moves_most": "H", "hydrogen": [{"nearest_O_Å": 2.63, "its_metals": "Zn at 1.67 Å (3 O)", "Bader_charge_e": -0.44}], "atoms_within_3.5_Å_of_the_moving_H_xyz": "H 0.00 0.00 0.00; Zn 0.46 0.80 1.39; Zn -1.71 -0.94 -1.15; Zn 1.43 -0.59 -1.76; Zn -1.50 1.89 0.18; O -0.16 -1.57 -2.11; O 0.52 2.58 0.36; O -2.65 0.35 0.03; O 1.74 -0.54 2.01; O 0.85 1.16 -2.50; Zn 2.47 -1.72 0.51; O -0.64 1.40 2.87; O 1.41 -3.18 0.03", "imaginary_wavenumber_cm⁻¹": 107}, "end": {"hydrogen_is": "H on metal", "hydrogen": [{"nearest_O_Å": 2.579, "its_metals": "Zn at 1.67 Å (3 O), Zn at 1.71 Å (3 O)", "Bader_charge_e": -0.43}]}, "end_over_the_start_eV": {"r²SCAN": 0.55, "HSE06": 0.65, "DD-PBE0": 0.65, "HISS": 0.75, "HSE06, relaxed": 0.66}, "barrier_eV": {"r²SCAN": 0.74, "HSE06": 0.83, "DD-PBE0": 0.84, "HISS": 0.97, "HSE06, relaxed": 0.84}, "barrier's_range_across_methods": {"eV": 0.23, "percent_of_their_mean": 27}, "repeats": [{"method": "Exact exchange with RPA correlation in our DFT code, on r²SCAN's orbitals, with a screening cutoff of 200 eV and at the same k-point and structures. The program warns of so coarse a mesh, but in one InGaZnO₄ cell a 2×2×2 one moved a level and two barriers by under 0.01 eV (about 1% of a barrier).", "barrier_eV": 0.89}], "zero-point_change_eV": -0.1, "rates": {"100 °C": {"prefactor_THz": 81.0, "log10_of_the_rate_per_second": {"r²SCAN": 3.9, "HSE06": 2.7, "DD-PBE0": 2.6, "HISS": 0.8, "HSE06, relaxed": 2.6}, "range_in_decades": 3.1, "H's_rate_over_D's": 1.6}, "250 °C": {"prefactor_THz": 47.0, "log10_of_the_rate_per_second": {"r²SCAN": 6.5, "HSE06": 5.7, "DD-PBE0": 5.6, "HISS": 4.3, "HSE06, relaxed": 5.6}, "range_in_decades": 2.2, "H's_rate_over_D's": 1.3}, "400 °C": {"prefactor_THz": 36.0, "log10_of_the_rate_per_second": {"r²SCAN": 8.0, "HSE06": 7.4, "DD-PBE0": 7.3, "HISS": 6.3, "HSE06, relaxed": 7.3}, "range_in_decades": 1.7, "H's_rate_over_D's": 1.2}}}, {"hop": "from H on metal to a hydroxyl", "saddles_on_the_way": 1, "H_moves_Å": [2.36], "film's_change": {"furthest_move": "Zn by 0.29 Å"}, "saddle": {"its_unstable_mode_moves_most": "H", "hydrogen": [{"nearest_O_Å": 1.373, "next_O_Å": 2.84, "between_those_O_Å": 3.59, "nearest_O's_metals": "Zn at 1.98 Å (4 O), In at 2.19 Å (6 O), In at 2.23 Å (6 O)", "its_metals": "Zn at 1.83 Å (2 O), Zn at 1.86 Å (3 O)", "Bader_charge_e": 0.06}], "atoms_within_3.5_Å_of_the_moving_H_xyz": "H 0.00 0.00 0.00; O 0.03 0.13 1.37; Zn -0.45 0.27 -1.75; Zn 1.10 -1.29 -0.77; Zn -0.57 2.02 1.36; In 2.15 0.78 1.58; O -0.15 -2.72 -0.80; O 2.73 -0.92 0.43; O -1.00 3.05 -0.31; O -1.66 -0.93 -2.72; In -0.06 -0.96 3.26; Zn -0.55 -3.25 0.96; O 2.63 2.27 -0.05", "imaginary_wavenumber_cm⁻¹": 1195}, "end": {"hydrogen_is": "a hydroxyl", "hydrogen": [{"nearest_O_Å": 0.973, "next_O_Å": 2.7, "between_those_O_Å": 3.54, "nearest_O's_metals": "Zn at 2.04 Å (4 O), In at 2.26 Å (6 O), In at 2.36 Å (6 O)", "Bader_charge_e": 0.55}], "trapped_electrons": {"of_the_highest_filled_level": "Zn with 3 O has 19% (and gains 0.49 e), Zn with 3 O has 15% (and gains 0.40 e)", "closest_of_those_metals": "Zn–Zn at 2.37 Å, against 2.75 in the perfect film"}}, "end_over_the_start_eV": {"r²SCAN": 0.43, "HSE06": 0.53, "DD-PBE0": 0.57, "HISS": 0.78, "HSE06, relaxed": 0.52}, "barrier_eV": {"r²SCAN": 1.03, "HSE06": 1.13, "DD-PBE0": 1.14, "HISS": 1.38, "HSE06, relaxed": 1.14}, "barrier's_range_across_methods": {"eV": 0.35, "percent_of_their_mean": 30}, "zero-point_change_eV": -0.11, "rates": {"100 °C": {"prefactor_THz": 830.0, "log10_of_the_rate_per_second": {"HSE06": -0.3, "DD-PBE0": -0.4, "HISS": -3.7, "HSE06, relaxed": -0.5}, "range_in_decades": 3.3, "H's_rate_over_D's": 4.1}, "250 °C": {"prefactor_THz": 240.0, "log10_of_the_rate_per_second": {"HSE06": 3.5, "DD-PBE0": 3.4, "HISS": 1.1, "HSE06, relaxed": 3.4}, "range_in_decades": 2.4, "H's_rate_over_D's": 2.4}, "400 °C": {"prefactor_THz": 150.0, "log10_of_the_rate_per_second": {"HSE06": 5.7, "DD-PBE0": 5.7, "HISS": 3.9, "HSE06, relaxed": 5.6}, "range_in_decades": 1.9, "H's_rate_over_D's": 1.9}}, "notes": ["At the saddle, in r²SCAN, the highest filled level lies over the conduction edge or within 0.3 eV of it, so in a larger cell the band may take its electrons.", "At the end, in r²SCAN, HSE06, HISS and relaxed HSE06, the highest filled level lies over the conduction edge or within 0.3 eV of it, so in a larger cell the band may take its electrons."]}]}], "note_on_the_runs": "A run of rough relaxations has up to four, with the time of all and the steps of the longest.", "run_times": ["rough r²SCAN relaxations of a search, in our DFT code, 11 runs (157 atoms): 71 to 368 s each on 8 vCPUs (AMD EPYC).", "rough r²SCAN bands, with their saddles and descents, in our DFT code, 65 runs (157 atoms): 87 to 2,286 s each on 8 vCPUs (AMD EPYC, Intel Xeon).", "rough r²SCAN relaxations of a search, in our DFT code, 4 runs (157 atoms): 192 to 583 s each on 4 vCPUs (AMD EPYC).", "r²SCAN saddle search and single point, in our DFT code, 6 runs (157 atoms): 165 to 694 s each on 8 vCPUs (AMD EPYC, Intel Xeon).", "single points in HSE06, DD-PBE0, HISS, with the search for lower states, in our DFT code, 10 runs (157 atoms): 38 to 44 s each on one H100.", "HSE06 saddle search and single point, in our DFT code, 5 runs (157 atoms): 27 to 81 s each on one H100.", "r²SCAN relaxation and single point, in our DFT code, 5 runs (157 atoms): 136 to 347 s each on 8 vCPUs (AMD EPYC, Intel Xeon).", "HSE06 relaxation and single point, in our DFT code, 5 runs (157 atoms): 21 to 23 s each on one H100.", "the whole cell's rough r²SCAN force constants, by finite differences, in our DFT code, 8 runs (157 atoms): 158 to 172 s each on one H100.", "single point with r²SCAN, then the RPA, in our DFT code, 4 runs (157 atoms): 81 to 84 s each on one H100.", "single points in r²SCAN, HSE06, DD-PBE0, HISS, with the search for lower states, in our DFT code, 3 runs (157 atoms): 46 to 63 s each on one H100."]}